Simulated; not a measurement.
{"formula": "Mg2VSbO6", "space_group": "R3", "property": "effective masses", "method": {"name": "r²SCAN without spin–orbit coupling or phonons, as the bare bands' conductivity masses, averaged over each edge's carriers at 300 K", "program": "The DFT code and BoltzTraP2 26.3.1"}, "notes": ["A carrier's mass is the harmonic mean over directions.", "The distance to the next band is the least at one k-point, among the states within 0.1 eV of the edge.", "The masses are averaged over magnetic domains.", "The moments are held in their order, which a real crystal may have lost at 300 K. Another order, even of nearly the same energy, can halve or double a heavy mass.", "Values are capped at 50 mₑ. A heavier mass is only rough, and the interpolation's noise can make it far too light.", "The remaining notes are on the crystal's structure and ground state.", "r²SCAN can choose the wrong magnetic order, or give one to a crystal that really has none."], "caution": "Some of these results are doubtful; see the notes after them.", "values": {"electron_mass_mₑ": 9.4, "electron_masses_by_direction_mₑ": {"in the ab plane": 7.7, "along c": 16}, "electron_density_of_states_mass_mₑ": 6.3, "effective_density_of_conduction_states_at_300_K_per_cm3": 3.9e+20, "distance_to_the_next_conduction_band_of_its_spin_eV": 0.97, "hole_mass_mₑ": 14, "hole_masses_by_direction_mₑ": {"in the ab plane": 10, "along c": "over 50"}, "hole_density_of_states_mass_mₑ": 14, "effective_density_of_valence_states_at_300_K_per_cm3": 1.3e+21, "distance_to_the_next_valence_band_of_its_spin_eV": 0.04}, "structure": {"cell": {"a": 5.144, "c": 13.796}, "sites": [["Mg", "3a", 0, 0, 0], ["Mg", "3a", 0, 0, 0.4993], ["V", "3a", 0, 0, 0.209], ["Sb", "3a", 0, 0, 0.7066], ["O", "9b", 0.0401, 0.3523, 0.7761], ["O", "9b", 0.0418, 0.6838, 0.278]], "relaxed_in": "r²SCAN", "starting_structure": "a calculated one from the Alexandria database"}, "ground_state": {"method": "r²SCAN", "program": "dft", "energy_above_hull_meV_per_atom": 85, "magnetic_order": "antiferromagnetic"}, "notes_on_the_results": {"notes": ["Holes: 10.3 mₑ in the ab plane and 51 along c, with a harmonic mean of 14.0. Their density-of-states mass, with all bands and valleys, is 14.1 mₑ. At the edge's own wavevector, the next band of its spin lies 0.24 eV lower. Among the states within 0.1 eV of the edge, that vertical distance falls to about 0.04 eV.", "The gap of these bands, 0.94 eV, is well under HSE06's, 3.21, but HSE06 can overstate the gaps of such compounds, so either may be the nearer.", "The magnetic cell is twice as large as the crystal's primitive cell. That folds the bands, so the next band can be the same one, brought from another wavevector.", "The remaining notes are on the crystal's structure and ground state.", "Without a U, the gap in r²SCAN of a compound with moments on an open d shell can be several times too narrow."], "on_the_method": {"known_error": "We have no test on magnets or on bands as narrow as its electrons' and holes', whose masses depend strongly on the functional, and whose real carriers often hop as small polarons."}}, "run_times": {"this_property": ["r²SCAN single point with band energies, 4 runs (20 atoms, 216 k-points, spin-polarised): from 45 s (bands at 132 k-points) to 84 s (bands at 320 k-points) on 16 vCPUs (AMD EPYC), summing to 4.6 min.", "BoltzTraP2, band interpolation and Boltzmann transport (20 atoms, 6 bands, 400 irreducible k-points): 4 s on 4 vCPUs (AMD EPYC).", "Together these used 74 vCPU-minutes."]}}